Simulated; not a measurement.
{"formula": "Ga7AlP8", "space_group": "F-43m", "property": "point defect", "of": {"defect": "Si on Ga's site", "site": ["Ga", "4a", 0, 0, 0]}, "method": {"name": "DD-RSH-CAM supercell at one k-point, with the atoms held where r²SCAN left them after a search in PBEsol, and corrected for its size", "program": "VASP 6.6.1, with our DFT code for the band gap and the permittivities, and pydefect 0.10.1 for the correction", "known_error": "Seventeen donors' levels were 0.19 eV from measured ones on average, but the six deeper than 0.1 eV were 0.4 off and the worst 1.7."}, "notes": ["Only the nearest neighbours are listed, so longer bonds may be left out.", "The remaining notes are on the crystal's structure and ground state.", "The gap in r²SCAN is typically 20 to 30% too narrow, by our tests."], "caution": "Some of these results are doubtful; see the notes after them.", "values": {"host_band_gap_eV": 2.33, "stable_charges": [1, 0], "transition_levels": [{"charges": "+1/0", "above_valence_band_eV": null, "below_conduction_band_eV": null}]}, "structure": {"cell": {"a": 10.912}, "sites": [["Ga", "4a", 0, 0, 0], ["Ga", "24g", 0.0001, 0.25, 0.25], ["Al", "4b", 0.5, 0.5, 0.5], ["P", "16e", 0.375, 0.375, 0.375], ["P", "16e", 0.875, 0.875, 0.875]], "relaxed_in": "r²SCAN", "starting_structure": "an ordered model of a disordered alloy, made by putting other elements into a structure from the Materials Project or the Crystallography Open Database and relaxing it with the learned potential PET-OMat"}, "ground_state": {"method": "r²SCAN", "program": "our DFT code", "energy_above_hull_meV_per_atom": 2, "magnetic_order": "none"}, "notes_on_the_results": {"notes": ["Charges from +1 to −1 were calculated, in a supercell of 64 atoms whose images lie 10.9 Å apart. There, at one mean-value k-point, away from Γ, VASP relaxed ten defect structures with PBEsol, and then, with r²SCAN, the best at each charge that the defect held. A relaxation stops, often at its first step in the second functional, once it is predicted to gain under 4 meV more in the first or 8 meV in the second, and that gain is counted. One that runs out of steps may have up to 50 meV left. The size correction (after Kumagai and Oba) uses a static permittivity of 11.2. Of two sites it is on the one that is lowest at a charge of +1, by 0.02 eV in PBEsol. Its other charges were started only there, and on another site its levels may differ.", "VASP then ran DD-RSH-CAM on three of the defect's structures and on the perfect cell, with the atoms held. Those are the states that were stable in r²SCAN or might become so, and the hybrid hasn't tested any other charge. The valence-band top is the perfect cell's highest level, moved by r²SCAN's step from its k-point to the true top, and the gap of 2.3 eV is DD-RSH-CAM's by our DFT code. DD-RSH-CAM's share of exact exchange falls from 100% at short range to 11% at long range, which is the inverse of the crystal's electronic permittivity, and is half way between at 0.4 Å.", "A carrier is widely spread in the hybrid. In so small a cell its exchange with itself and the size correction then make its level too deep, so that isn't settled.", "As the Fermi level rises through the gap, the defect's charge goes from +1 to 0. (+1/0) isn't settled, and came out 2.17 eV above the valence-band top and 0.16 eV below the conduction-band bottom. No negative state was found to be stable in the gap (though the crossing (0/−1) lies only 0.37 eV inside the conduction band).", "Counting from the valence-band top, the study from r²SCAN's energies, in HSE06's gap of 2.3 eV, has (+1/0) shallow, about 0.037 eV from the conduction-band bottom by a hydrogen-like model.", "At a charge of +1, it has 4 P at 2.28 Å, where Ga had 4 P at 2.36 Å. At a charge of 0, with one unpaired electron, it has 4 P at 2.28 to 2.31 Å, where Ga had 4 P at 2.36 Å.", "At a charge of 0 a carrier has a wide orbital, which in so small a cell gains up to 0.19 eV too much by exchange with itself, so it may be bound that much less."]}, "run_times": {"this_property": ["Our DFT code, r²SCAN DFPT permittivity and Born charges with their ground state (16 atoms, 4×4×4 k-mesh, 4×4×4 k-mesh for the density and further k-points of its own for the field's response): 19 s on 16 vCPUs (AMD EPYC).", "Our DFT code, RPA@r²SCAN dielectric matrix at one q-point with its ground state (16 atoms, 1 k-point, 1,355 empty bands, 150 eV screening cutoff): 18 s on 16 vCPUs (AMD EPYC).", "Our DFT code, DD-RSH-CAM single point (16 atoms, 3×3×3 k-mesh): 26 s on 16 vCPUs (AMD EPYC).", "Our DFT code, DD-RSH-CAM's screened stand-in single point with band energies (16 atoms, 3×3×3 k-mesh, bands at 2 k-points): 34 s on 16 vCPUs (AMD EPYC).", "Our DFT code, r²SCAN single point (16 atoms, 3×3×3 k-mesh): 6 s on 4 vCPUs (AMD EPYC).", "Our DFT code, HSE06 single point with band energies (16 atoms, 3×3×3 k-mesh, bands at 2 k-points): 29 s on 16 vCPUs (AMD EPYC).", "Our DFT code, r²SCAN single point with band energies (16 atoms, 4×4×4 k-mesh, bands at 4 k-points): 12 s on 4 vCPUs (AMD EPYC).", "Our DFT code, r²SCAN DFPT Γ-point phonons, permittivity and Born charges with their ground state (16 atoms, 4×4×4 k-mesh, 4×4×4 k-mesh for the density and further k-points of its own for the field's response): 49 s on 16 vCPUs (AMD EPYC).", "pydefect, finite-size charge corrections, 11 runs: 2 to 3 s each on 4 vCPUs, summing to 23 s.", "Its runs, timed or not, include those on the perfect crystal, and the semilocal search for the defect's structures."]}}